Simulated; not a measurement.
{"formula": "Sc6Ru5Pd", "space_group": "Immm", "property": "plasma frequency and Fermi velocity", "method": {"name": "r²SCAN", "program": "The DFT code and BoltzTraP2 26.3.1", "known_error": "In our tests on 28 metals, its plasma frequencies missed the measured ones by 13% in the median and were mostly too high, most of all in the magnets Fe and FeSn, at 1.7 and 2.6 times the measured."}, "notes": ["BoltzTraP2 interpolated the bands from 3306 irreducible k-points. The sums over the Fermi surface are at 300 K, without spin–orbit coupling. The plasma frequency is Drude's, unscreened. All electrons are taken to have one mean free path λ, which isn't calculated. Correlations that make electrons heavier are left out."], "values": {"plasma_frequency_eV": 5.69, "rms_fermi_velocity_1e5_m_per_s": 6.29, "resistivity_times_mean_free_path_1e-16_ohm_m2": 10.1, "lowest_plasma_frequency_eV": 5.09, "highest_plasma_frequency_eV": 6.39, "resistivity_times_mean_free_path_along_best_axis_1e-16_ohm_m2": 8.3, "resistivity_times_mean_free_path_along_worst_axis_1e-16_ohm_m2": 12.2}, "structure": {"cell": {"a": 4.535, "b": 6.423, "c": 13.564}, "sites": [["Sc", "4g", 0, 0.2414, 0], ["Sc", "8l", 0, 0.2545, 0.3303], ["Ru", "2b", 0, 0.5, 0.5], ["Ru", "4i", 0, 0, 0.1667], ["Ru", "4j", 0.5, 0, 0.3352], ["Pd", "2c", 0.5, 0.5, 0]], "relaxed_in": "r²SCAN", "starting_structure": "a calculated one from the Alexandria database"}, "ground_state": {"method": "r²SCAN", "program": "dft", "energy_above_hull_meV_per_atom": 0, "magnetic_order": "none"}, "notes_on_the_results": {"notes": ["The plasma frequency is 6.39 eV along b, 5.52 along c and 5.09 along a, with a root mean square of 5.69. On their own k-mesh, these sums have 0.52 states per eV and atom at the Fermi level.", "The resistivity times λ is 8.30 × 10⁻¹⁶ Ω m² along b, 10.5 along c and 12.2 along a, with a harmonic mean of 10.1."]}, "run_times": {"this_property": ["r²SCAN single point with band energies, 12 runs (12 atoms, 240 k-points): from 10 s (bands at 77 k-points) to 43 s (bands at 1,102 k-points) on 16 vCPUs (AMD EPYC), summing to 5.4 min.", "BoltzTraP2, band interpolation and Boltzmann transport, 4 runs (12 atoms): from 7 s (9 bands, 77 irreducible k-points) to 14 s (9 bands, 1,178 irreducible k-points) on 4 vCPUs (AMD EPYC), summing to 39 s.", "BoltzTraP2, band interpolation and Boltzmann transport (12 atoms, 9 bands, 3,306 irreducible k-points): 40 s on 32 vCPUs (AMD EPYC).", "Together these used 1.8 vCPU-hours."]}}